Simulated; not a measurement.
{"formula": "AgMn(SeO4)2", "space_group": "C2/m", "property": "refractive index and optical absorption", "method": {"name": "r²SCAN by independent particles, moved to HSE06's gap, without excitons, local fields, phonons or spin–orbit coupling", "program": "dft", "known_error": "We have no test on magnets, and in our tests on 54 other crystals with direct gaps over 1.2 eV, it missed the refractive index measured below the gap by 3% on average."}, "notes": ["The onsets share the error of HSE06's gap. In our tests on 44 magnetic insulators of 3d metals, HSE06 missed the measured gap, mostly an edge of absorption, by 0.7 eV on average, and was usually too wide.", "The remaining notes are on the crystal's structure and ground state.", "r²SCAN can choose the wrong magnetic order, or give one to a crystal that really has none."], "caution": "Some of these results are doubtful; see the notes after them.", "values": {"refractive_index_at_long_wavelengths": 2.02, "electronic_permittivity": 4.08, "refractive_index_at_589_nm": 2.45, "refractive_index_at_589_nm_by_polarisation": {"at 16° from b": 2.26, "at 31° from a": 2.52, "at 32° from c": 2.56}, "birefringence_at_long_wavelengths": 0.133, "birefringence_at_589_nm": 0.301, "abbe_number": null, "onset_of_direct_absorption_at_1_per_μm_eV": 2.09, "onset_above_band_gap_eV": 0.04, "onset_of_direct_absorption_at_10_per_μm_eV": 2.38, "direct_absorption_at_589_nm_per_μm": 1.8, "efficiency_of_an_ideal_solar_cell_0.5_μm_thick_by_direct_absorption_percent": 19.5}, "structure": {"cell": {"a": 7.993, "b": 5.551, "c": 7.284, "beta": 93.92}, "sites": [["Ag", "2a", 0, 0, 0], ["Mn", "2c", 0, 0, 0.5], ["Se", "4i", 0.3682, 0, 0.7259], ["O", "4i", 0.2342, 0, 0.5383], ["O", "4i", 0.2853, 0, 0.9217], ["O", "8j", 0.0136, 0.2566, 0.2935]], "relaxed_in": "r²SCAN", "starting_structure": "a calculated one, made by putting other elements into a structure from the Materials Project or the Crystallography Open Database and relaxing it with the learned potential PET-OMat"}, "ground_state": {"method": "r²SCAN", "program": "dft", "energy_above_hull_meV_per_atom": 67, "magnetic_order": "antiferromagnetic"}, "notes_on_the_results": {"notes": ["Every transition is moved up by 1.38 eV, which makes the least direct gap 2.09 eV, as in HSE06. The band gap in HSE06 is 2.06 eV, and without phonons nothing is absorbed between the two.", "The transition across r²SCAN's least direct gap is weak: its Kane energy 2|p|²/m is 0.01 eV, as a mean over polarisations. No transition at that point up to 3.0 eV higher has a mean Kane energy of 1 eV.", "The polarisations' onsets lie close together: their spread, from where one reaches 1 per μm to where all do, is 0.06 eV.", "Up to 9 eV, the mean ε₂, smoothed, has 6 peaks, of which the lowest in energy and the most prominent are 3.7 at 2.5 eV, 2.2 at 5.1 eV, 2.7 at 6.2 eV and 3.2 at 8.2 eV.", "Light of 589 nm lies above the direct gap, so the index there is the real part of a complex one, which we haven't tested and which can change fast with the wavelength. The mean index doesn't rise from 656 nm to 486, where it is 2.21 and 1.92, so it has no Abbe number.", "Sunlight (AM1.5G) offers 13.4 mA/cm² above the band gap of 2.06 eV, of which a film 500 nm thick on a mirror, with no reflection at its front, absorbs 12.1. With only the radiative loss of a perfect absorber with that gap, a film's efficiency would be 19.5%. That is as uncertain as the absorption near the edge.", "The shift exceeds the gap that it corrects, so the strength of the absorption near the edge is uncertain. Where that absorption is strong, the index is uncertain too, even at long wavelengths. In a magnet one shift for all transitions is crude, and those within an ion's own shell, which colour many such crystals, are missing.", "The remaining notes are on the crystal's structure and ground state.", "Without a U, the gap in r²SCAN of a compound with moments on an open d shell can be several times too narrow."]}, "run_times": {"this_property": ["HSE06 single point with band energies (24 atoms, 32 k-points, bands at 5 k-points, spin-polarised): 2.1 min on 16 vCPUs (AMD EPYC).", "r²SCAN single point with independent-particle optics, 2 runs (24 atoms, 128 k-points, spin-polarised): 55 s (1 k-point for the optics, 41 empty bands) and 30 min (81 empty bands) on 16 vCPUs (AMD EPYC).", "Together these used 8.8 vCPU-hours."]}}